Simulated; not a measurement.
{"series": "Ions by the loss of X from Si(OSiH3)X, in the gas", "what_changes": "the ligand X", "about": "These values are gathered from the members' own records, and the series may have further members that aren't given here. A pair of members is compared in the methods that have both. The methods disagree on it if two put it in opposite orders, each by more than any stated margin, and it's otherwise too close to tell if one is within that margin. Signs are counted likewise. A percentage is null where the mean size is within the margin. Agreement between methods doesn't show that they're right.", "quantities": [{"quantity": "the threshold at 0 K of dissociative attachment, with the electron on what is lost, in eV", "methods_and_checks": ["A threshold is the least energy that an electron has to bring for the parts at rest, with no barrier or resonance calculated, and a negative one means that the step gives out energy. Single points in PySCF, in a triple-zeta basis with diffuse functions (quadruple zeta for CCSD(T)), on ωB97X-D3(BJ) structures, with a shared spin–orbit shift and, unless the value is vertical, zero-point energy. A member may never have been made. Each ion has the lowest form that any start reached. Other isomers weren't searched for, and may lie lower. Thresholds of attachment aren't checked against measurements."], "members": [{"member": "e⁻ + SiH(OSiH3) → Si(OSiH3) + H⁻ (X = H)", "ωB97M-V": 2.42, "PBE0-D3(BJ)": 2.4, "r²SCAN-D4": 2.33, "B2GP-PLYP-D3(BJ)": 2.54, "CCSD(T)": 2.43}, {"member": "e⁻ + SiMe(OSiH3) → Si(OSiH3) + CH3⁻ (X = Me)", "ωB97M-V": 3.18, "PBE0-D3(BJ)": 3.14, "r²SCAN-D4": 3.06, "B2GP-PLYP-D3(BJ)": 3.12, "CCSD(T)": 3.1}, {"member": "e⁻ + SiF(OSiH3) → Si(OSiH3) + F⁻ (X = F)", "ωB97M-V": 3.28, "PBE0-D3(BJ)": 3.12, "r²SCAN-D4": 3.17, "B2GP-PLYP-D3(BJ)": 3.14, "CCSD(T)": 3.21}, {"member": "e⁻ + SiCl(OSiH3) → Si(OSiH3) + Cl⁻ (X = Cl)", "ωB97M-V": 1.18, "PBE0-D3(BJ)": 1.09, "r²SCAN-D4": 1.07, "B2GP-PLYP-D3(BJ)": 1.09, "CCSD(T)": 1.11}], "agreement": {"margin": 0.05, "all methods": {"on_each_member's_sign": {"agree": 4, "disagree": 0}, "on_each_pair's_order": {"agree": 5, "disagree": 0, "too_close_to_tell": 1}}, "PBE0-D3(BJ) against ωB97M-V": {"on_each_member's_sign": {"agree": 4, "disagree": 0}, "on_each_pair's_order": {"agree": 5, "disagree": 0, "too_close_to_tell": 1}, "mean_difference": -0.0775, "mean_absolute_difference_as_percent_of_the_mean_size": 3.1, "mean_absolute_difference_in_changes_between_members_as_percent_of_their_mean_size": 6.7}, "r²SCAN-D4 against ωB97M-V": {"on_each_member's_sign": {"agree": 4, "disagree": 0}, "on_each_pair's_order": {"agree": 6, "disagree": 0}, "mean_difference": -0.107, "mean_absolute_difference_as_percent_of_the_mean_size": 4.3, "mean_absolute_difference_in_changes_between_members_as_percent_of_their_mean_size": 1.3}, "B2GP-PLYP-D3(BJ) against ωB97M-V": {"on_each_member's_sign": {"agree": 4, "disagree": 0}, "on_each_pair's_order": {"agree": 5, "disagree": 0, "too_close_to_tell": 1}, "mean_difference": -0.0425, "mean_absolute_difference_as_percent_of_the_mean_size": 4.1, "mean_absolute_difference_in_changes_between_members_as_percent_of_their_mean_size": 11.5}, "CCSD(T) against ωB97M-V": {"on_each_member's_sign": {"agree": 4, "disagree": 0}, "on_each_pair's_order": {"agree": 6, "disagree": 0}, "mean_difference": -0.0525, "mean_absolute_difference_as_percent_of_the_mean_size": 2.3, "mean_absolute_difference_in_changes_between_members_as_percent_of_their_mean_size": 3.8}}}, {"quantity": "the threshold at 0 K of dissociative ionisation, in eV", "methods_and_checks": ["A threshold is the least energy that an electron has to bring for the parts at rest, with no barrier or resonance calculated, and a negative one means that the step gives out energy. Single points in PySCF, in a triple-zeta basis with diffuse functions (quadruple zeta for CCSD(T)), on ωB97X-D3(BJ) structures, with a shared spin–orbit shift and, unless the value is vertical, zero-point energy. A member may never have been made. Each ion has the lowest form that any start reached. Other isomers weren't searched for, and may lie lower. The check that follows covers only the members that are marked as within it. On 16 measured thresholds of dissociative ionisation (of halomethanes, three hydrides and three carbonyls), ωB97M-V is off by a mean of 0.25 eV (2.1%), which passes the limit of 3% that was set beforehand, as do its trends."], "members": [{"member": "e⁻ + SiH(OSiH3) → Si(OSiH3)⁺ + H + 2 e⁻ (X = H)", "ωB97M-V": 9.24, "PBE0-D3(BJ)": 9.35, "r²SCAN-D4": 9.42, "B2GP-PLYP-D3(BJ)": 9.23, "CCSD(T)": 9.38}, {"member": "e⁻ + SiMe(OSiH3) → Si(OSiH3)⁺ + CH3 + 2 e⁻ (X = Me)", "ωB97M-V": 9.28, "PBE0-D3(BJ)": 9.44, "r²SCAN-D4": 9.35, "B2GP-PLYP-D3(BJ)": 9.25, "CCSD(T)": 9.38}, {"member": "e⁻ + SiF(OSiH3) → Si(OSiH3)⁺ + F + 2 e⁻ (X = F)", "ωB97M-V": 12.67, "PBE0-D3(BJ)": 12.71, "r²SCAN-D4": 12.87, "B2GP-PLYP-D3(BJ)": 12.67, "CCSD(T)": 12.78}, {"member": "e⁻ + SiCl(OSiH3) → Si(OSiH3)⁺ + Cl + 2 e⁻ (X = Cl)", "ωB97M-V": 10.82, "PBE0-D3(BJ)": 10.98, "r²SCAN-D4": 11.06, "B2GP-PLYP-D3(BJ)": 10.78, "CCSD(T)": 10.86}], "agreement": {"margin": 0.05, "all methods": {"on_each_member's_sign": {"agree": 4, "disagree": 0}, "on_each_pair's_order": {"agree": 5, "disagree": 1}}, "PBE0-D3(BJ) against ωB97M-V": {"on_each_member's_sign": {"agree": 4, "disagree": 0}, "on_each_pair's_order": {"agree": 5, "disagree": 0, "too_close_to_tell": 1}, "mean_difference": 0.118, "mean_absolute_difference_as_percent_of_the_mean_size": 1.1, "mean_absolute_difference_in_changes_between_members_as_percent_of_their_mean_size": 3.5}, "r²SCAN-D4 against ωB97M-V": {"on_each_member's_sign": {"agree": 4, "disagree": 0}, "on_each_pair's_order": {"agree": 5, "disagree": 0, "too_close_to_tell": 1}, "mean_difference": 0.172, "mean_absolute_difference_as_percent_of_the_mean_size": 1.6, "mean_absolute_difference_in_changes_between_members_as_percent_of_their_mean_size": 4.5}, "B2GP-PLYP-D3(BJ) against ωB97M-V": {"on_each_member's_sign": {"agree": 4, "disagree": 0}, "on_each_pair's_order": {"agree": 5, "disagree": 0, "too_close_to_tell": 1}, "mean_difference": -0.02, "mean_absolute_difference_as_percent_of_the_mean_size": 0.2, "mean_absolute_difference_in_changes_between_members_as_percent_of_their_mean_size": 1.2}, "CCSD(T) against ωB97M-V": {"on_each_member's_sign": {"agree": 4, "disagree": 0}, "on_each_pair's_order": {"agree": 5, "disagree": 0, "too_close_to_tell": 1}, "mean_difference": 0.0975, "mean_absolute_difference_as_percent_of_the_mean_size": 0.9, "mean_absolute_difference_in_changes_between_members_as_percent_of_their_mean_size": 2.6}}}, {"quantity": "the threshold at 0 K of dissociative attachment, with the electron on what remains, in eV", "methods_and_checks": ["A threshold is the least energy that an electron has to bring for the parts at rest, with no barrier or resonance calculated, and a negative one means that the step gives out energy. Single points in PySCF, in a triple-zeta basis with diffuse functions (quadruple zeta for CCSD(T)), on ωB97X-D3(BJ) structures, with a shared spin–orbit shift and, unless the value is vertical, zero-point energy. A member may never have been made. Each ion has the lowest form that any start reached. Other isomers weren't searched for, and may lie lower. Thresholds of attachment aren't checked against measurements."], "members": [{"member": "e⁻ + SiH(OSiH3) → Si(OSiH3)⁻ + H (X = H)", "ωB97M-V": 2.52, "PBE0-D3(BJ)": 2.11, "r²SCAN-D4": 2.04, "B2GP-PLYP-D3(BJ)": 2.36, "CCSD(T)": 2.38}, {"member": "e⁻ + SiMe(OSiH3) → Si(OSiH3)⁻ + CH3 (X = Me)", "ωB97M-V": 2.57, "PBE0-D3(BJ)": 2.2, "r²SCAN-D4": 1.97, "B2GP-PLYP-D3(BJ)": 2.39, "CCSD(T)": 2.38}, {"member": "e⁻ + SiF(OSiH3) → Si(OSiH3)⁻ + F (X = F)", "ωB97M-V": 5.96, "PBE0-D3(BJ)": 5.47, "r²SCAN-D4": 5.49, "B2GP-PLYP-D3(BJ)": 5.81, "CCSD(T)": 5.79}, {"member": "e⁻ + SiCl(OSiH3) → Si(OSiH3)⁻ + Cl (X = Cl)", "ωB97M-V": 4.1, "PBE0-D3(BJ)": 3.74, "r²SCAN-D4": 3.68, "B2GP-PLYP-D3(BJ)": 3.91, "CCSD(T)": 3.86}], "agreement": {"margin": 0.05, "all methods": {"on_each_member's_sign": {"agree": 4, "disagree": 0}, "on_each_pair's_order": {"agree": 5, "disagree": 1}}, "PBE0-D3(BJ) against ωB97M-V": {"on_each_member's_sign": {"agree": 4, "disagree": 0}, "on_each_pair's_order": {"agree": 5, "disagree": 0, "too_close_to_tell": 1}, "mean_difference": -0.407, "mean_absolute_difference_as_percent_of_the_mean_size": 10.8, "mean_absolute_difference_in_changes_between_members_as_percent_of_their_mean_size": 3.6}, "r²SCAN-D4 against ωB97M-V": {"on_each_member's_sign": {"agree": 4, "disagree": 0}, "on_each_pair's_order": {"agree": 5, "disagree": 0, "too_close_to_tell": 1}, "mean_difference": -0.492, "mean_absolute_difference_as_percent_of_the_mean_size": 13.0, "mean_absolute_difference_in_changes_between_members_as_percent_of_their_mean_size": 4.6}, "B2GP-PLYP-D3(BJ) against ωB97M-V": {"on_each_member's_sign": {"agree": 4, "disagree": 0}, "on_each_pair's_order": {"agree": 5, "disagree": 0, "too_close_to_tell": 1}, "mean_difference": -0.17, "mean_absolute_difference_as_percent_of_the_mean_size": 4.5, "mean_absolute_difference_in_changes_between_members_as_percent_of_their_mean_size": 1.2}, "CCSD(T) against ωB97M-V": {"on_each_member's_sign": {"agree": 4, "disagree": 0}, "on_each_pair's_order": {"agree": 5, "disagree": 0, "too_close_to_tell": 1}, "mean_difference": -0.185, "mean_absolute_difference_as_percent_of_the_mean_size": 4.9, "mean_absolute_difference_in_changes_between_members_as_percent_of_their_mean_size": 2.7}}}]}